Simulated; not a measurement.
{"formula": "Na2TlHgF8", "space_group": "P-1", "property": "refractive index and optical absorption", "method": {"name": "r²SCAN by independent particles, moved to HSE06's gap, without excitons, local fields, phonons or spin–orbit coupling", "program": "dft", "known_error": "We have no test on magnets, and in our tests on 54 other crystals with direct gaps over 1.2 eV, it missed the refractive index measured below the gap by 3% on average."}, "notes": ["The onsets share the error of HSE06's gap. We have no test on such magnets, and in our tests on 44 magnetic insulators of 3d metals HSE06 missed the measured gap by 0.7 eV on average.", "The remaining notes are on the crystal's structure and ground state.", "r²SCAN can choose the wrong magnetic order, or give one to a crystal that really has none."], "caution": "Some of these results are doubtful; see the notes after them.", "values": {"refractive_index_at_long_wavelengths": 1.72, "electronic_permittivity": 2.97, "refractive_index_at_589_nm": 1.86, "refractive_index_at_589_nm_by_polarisation": {"at 47° from b": 1.57, "at 37° from c": 1.94, "at 44° from b": 2.05}, "birefringence_at_long_wavelengths": 0.32, "birefringence_at_589_nm": 0.484, "abbe_number": null, "onset_of_direct_absorption_at_1_per_μm_eV": 2.27, "onset_above_band_gap_eV": 0.02, "onset_of_direct_absorption_at_10_per_μm_eV": 2.28, "direct_absorption_at_589_nm_per_μm": 0, "efficiency_of_an_ideal_solar_cell_0.5_μm_thick_by_direct_absorption_percent": 8.8}, "structure": {"cell": {"a": 3.817, "b": 5.436, "c": 7.824, "alpha": 84.88, "beta": 89.66, "gamma": 86.32}, "sites": [["Na", "2i", 0.4992, 0.4996, 0.7545], ["Tl", "1a", 0, 0, 0], ["Hg", "1b", 0, 0, 0.5], ["F", "2i", 0.0257, 0.2553, 0.7794], ["F", "2i", 0.0375, 0.2211, 0.2694], ["F", "2i", 0.4398, 0.7584, 0.4806], ["F", "2i", 0.4872, 0.7664, 0.9729]], "relaxed_in": "r²SCAN", "starting_structure": "a calculated one from the Alexandria database"}, "ground_state": {"method": "r²SCAN", "program": "dft", "energy_above_hull_meV_per_atom": 21, "magnetic_order": "antiferromagnetic", "kind_of_order_is_decided_in_this_method": false}, "notes_on_the_results": {"notes": ["Every transition is moved up by 1.26 eV, which makes the least direct gap 2.27 eV, as in HSE06. The band gap in HSE06 is 2.25 eV, and without phonons nothing is absorbed between the two.", "The transition across r²SCAN's least direct gap is weak: its Kane energy 2|p|²/m is 0.02 eV, as a mean over polarisations. No transition at that point up to 3.0 eV higher has a mean Kane energy of 1 eV. But absorption is strong just above that gap, so the transition across the least direct gap doesn't describe the edge.", "Some polarisation reaches 1 per μm at 2.27 eV, but from 2.34 to 2.69 eV none does, and only at 3.06 eV do they all. The first polarisation lies at 42° from b and the last at 29° from b, 54° apart. In between, the strongest absorption falls back to 0.00 per μm, at 2.46 eV.", "Up to 9 eV, the mean ε₂, smoothed by 0.1 eV, has peaks of 1.6 at 3.3 eV, 2.8 at 4.8 eV, 1.3 at 6.1 eV and 1.9 at 8.0 eV.", "The mean index rises by 0.0797 from 656 to 486 nm, for an Abbe number of 10.8, which doesn't count, since the crystal absorbs at or near those wavelengths.", "Sunlight (AM1.5G) offers 9.7 mA/cm² above the band gap of 2.25 eV, of which a film 500 nm thick on a mirror, with no reflection at its front, absorbs 4.9. With only the radiative loss of a perfect absorber with that gap, a film's efficiency would be 8.8%. That is as uncertain as the absorption near the edge.", "The shift exceeds the gap that it corrects, so the strength of the absorption near the edge is uncertain. Where that absorption is strong, the index is uncertain too, even at long wavelengths. In a magnet one shift for all transitions is crude, and those within an ion's own shell, which colour many such crystals, are missing. If p, d or f levels of Tl and Hg form a band edge, spin–orbit coupling mixes them, which can brighten a weak or forbidden transition, though not one that parity forbids, and can shrink the spread between polarisations.", "A weaker band lies below the main absorption, and the onset at 1 per μm may be either's.", "The remaining notes are on the crystal's structure and ground state.", "The magnetic order is undecided, since the lowest states are too close to rank with confidence.", "The gap depends on the order: in r²SCAN and on the same k-points, another state, with a net moment of 1.0 μB per formula unit, has a gap that is 0.12 eV narrower.", "At its size, the gap in r²SCAN is typically 20 to 40% too narrow, by our tests, and can be under half the real one."]}, "run_times": {"this_property": ["HSE06 single point with band energies (24 atoms, 24 k-points, bands at 8 k-points, spin-polarised): 2.0 min on 16 vCPUs (Intel Xeon).", "r²SCAN single point with independent-particle optics (24 atoms, 120 k-points, 60-point k-mesh for the optics, 178 bands, k·p interpolation between the k-points, spin-polarised): 2.8 min on 16 vCPUs (Intel Xeon).", "r²SCAN single point with independent-particle optics (24 atoms, 120 k-points, 1 k-point for the optics, 31 empty bands, spin-polarised): 82 s on 16 vCPUs (Intel Xeon).", "Together these used 98 vCPU-minutes."]}}